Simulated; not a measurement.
{"material": "amorphous Si₆₉Ba₂₅Al₆ oxide", "family": "silicate glasses and oxynitrides", "design": {"base": "Si", "second": "Ba", "second_percent": 25, "third": "Al", "third_percent": 6, "fourth": null, "fourth_percent": 0, "nitrogen": 0}, "nominal_atomic_percent": {"Al": 2.21, "Ba": 9.19, "O": 63.24, "Si": 25.37}, "method": "One cell of this glass, which learned potentials quenched from the melt and DFT then relaxed. One cell's values scatter about the glass's. Springs kept the hot anions from pairing. So fast a quench leaves more disorder than a real glass has, and the composition may really crystallise or unmix. VASP then calculated the cells in r²SCAN+rVV10 at one k-point, without spin. A cell counts as relaxed if no force is over 0.15 eV/Å. A learned potential proposes how the ions follow a strain or a field, and directions in which it slides are pinned. That can leave one cell's modulus a fifth too high. The moduli are Voigt's averages, an upper bound. Neighbours are counted within 1.32 times the cation's usual distance to its three nearest anions, and their means are over the cations. The mean bond length averages each kind of bond's median. The formation energy is from the elements' crystals and molecules, whose runs had their own cutoff and k-meshes, with no correction. The electrons' responses are plain r²SCAN's. The spectrum is of independent electrons on a finer mesh, with the empty bands raised by HSE06's shift. Tauc's line is fitted where α is 30,000 to 200,000 per cm, and no gap is given where it ends well below the cells' lowest transitions. The index is at 633 nm, from ε∞ in a finite field, with that spectrum's dispersion.", "check_against_measurements": {"summary": "Against measurements on dense films and bulk glasses of oxides and oxynitrides, this method's mean error, and its root-mean-square error in a change, were: density 1% low and 5% (45 cases); Young's modulus 18% low and 21% (29 cases); index 1% high and 3% (34 cases); dielectric constant κ 3% low and 37% (76 cases); Tauc gap 13% low and 23% (31 cases, and 1 with no value). Over amorphous materials of all sorts, they were 1% high and 2% for 50 bond lengths, and 1% high and 13% for 53 coordination numbers. No formation energy or thermal conductivity was compared.", "properties": {"density": {"bar": "met", "least_change_taken_as_resolved": "12%"}, "Young's modulus": {"bar": "missed, with an error in a change of 21% (23% among films), against a bar of 11% and 64% for predicting no change", "least_change_taken_as_resolved": "26%"}, "refractive index": {"bar": "missed, with an error in a change of 4.1% among films, against a bar of 3.5% and 19% for predicting no change", "least_change_taken_as_resolved": "7%"}, "dielectric constant κ": {"bar": "missed, with an error in a change of 37% (45% among films), against a bar of 15% and 90% for predicting no change", "least_change_taken_as_resolved": "57%"}, "Tauc gap": {"bar": "missed, with an error in a change of 23%, against a bar of 9% and 39% for predicting no change", "least_change_taken_as_resolved": "26%"}, "mean bond length": {"bar": "missed, with an error in a change of 2.7% among films, against a bar of 2% and 22% for predicting no change", "least_change_taken_as_resolved": "4%"}, "mean coordination number": {"bar": "missed, with an error in a change of 13% (15% among films), against a bar of 10% and 69% for predicting no change", "least_change_taken_as_resolved": "17%"}}}, "atoms_in_the_cell": {"Al": 2, "Ba": 9, "O": 62, "Si": 25}, "density_g_per_cm3": 3.049, "youngs_modulus_gpa": 43.675, "mean_coordination": 4.889, "mean_bond_length_angstrom": 2.107, "formation_energy_ev_per_atom": -3.083, "bulk_modulus_gpa": 27.375, "shear_modulus_gpa": 17.695, "failures": [], "structure_from_the_learned_potential": {"cubic_cell_side_angstrom": 11.781, "positions_angstrom": {"Al": [[3.741, 4.333, 11.627], [3.072, 6.637, 6.85]], "Ba": [[7.441, 7.878, 11.64], [7.574, 10.082, 8.37], [11.225, 9.504, 10.912], [6.572, 7.36, 4.824], [4.822, 3.631, 7.495], [3.959, 11.022, 6.172], [8.717, 3.642, 1.586], [0.891, 3.722, 2.475], [10.654, 4.875, 10.737]], "O": [[6.723, 10.265, 1.947], [10.966, 5.427, 1.566], [5.056, 8.327, 2.601], [5.304, 1.422, 4.675], [0.732, 7.39, 0.7], [2.394, 8.384, 3.123], [0.441, 2.457, 10.288], [4.553, 6.467, 7.756], [10.634, 5.95, 5.005], [10.59, 7.795, 6.911], [10.519, 3.573, 3.746], [5.22, 4.888, 10.906], [3.121, 3.065, 10.649], [8.342, 5.054, 4.05], [0.556, 7.865, 4.919], [5.989, 4.917, 3.079], [9.282, 10.187, 2.686], [7.265, 2.784, 3.681], [4.275, 10.87, 2.694], [2.355, 0.687, 9.987], [8.056, 7.821, 2.583], [6.717, 5.893, 9.009], [9.339, 3.969, 6.146], [5.846, 9.886, 4.56], [9.631, 8.405, 4.669], [3.848, 3.704, 4.085], [3.098, 1.788, 5.831], [7.605, 0.28, 3.595], [3.665, 6.078, 2.914], [11.503, 7.306, 9.294], [3.632, 0.426, 0.539], [10.003, 7.332, 0.035], [4.049, 3.861, 1.504], [8.499, 0.424, 1.159], [11.611, 3.918, 7.403], [3.39, 7.635, 0.798], [10.612, 0.437, 11.258], [3.181, 1.414, 3.072], [1.167, 1.058, 0.554], [9.116, 8.193, 9.121], [6.695, 7.92, 7.172], [1.715, 10.361, 11.482], [2.388, 4.959, 6.767], [9.8, 5.644, 8.232], [1.855, 7.529, 7.712], [3.223, 7.528, 5.382], [7.523, 1.041, 8.251], [2.111, 7.478, 10.305], [7.904, 5.001, 11.248], [2.071, 2.863, 8.304], [10.772, 8.056, 2.44], [5.835, 8.332, 9.564], [8.427, 1.717, 10.695], [9.345, 3.126, 8.669], [6.807, 3.34, 9.424], [2.122, 9.977, 5.268], [2.303, 5.349, 0.106], [10.925, 2.776, 0.719], [6.278, 4.476, 5.686], [5.632, 1.285, 2.123], [1.247, 5.274, 9.083], [8.581, 10.677, 10.759]], "Si": [[10.122, 7.268, 8.354], [10.84, 7.526, 5.341], [1.289, 6.927, 9.045], [2.025, 2.273, 9.829], [8.049, 11.145, 2.318], [2.052, 8.492, 4.735], [6.683, 4.804, 10.22], [9.806, 4.595, 4.703], [3.768, 2.103, 4.46], [8.952, 0.312, 11.351], [9.357, 8.573, 3.053], [7.998, 2.221, 9.163], [1.372, 4.252, 7.794], [3.596, 7.631, 2.395], [11.003, 6.991, 1.244], [5.511, 9.859, 3.012], [6.92, 4.271, 4.284], [10.002, 4.146, 7.585], [4.396, 4.635, 2.844], [2.24, 0.039, 11.531], [6.454, 1.396, 3.533], [11.627, 1.666, 11.62], [5.905, 7.224, 8.398], [2.14, 6.947, 0.048], [4.142, 0.561, 2.043]]}}, "structure_relaxed_by_dft": {"cubic_cell_side_angstrom": 11.757, "positions_angstrom": {"Al": [[3.747, 4.315, 11.586], [3.044, 6.607, 6.799]], "Ba": [[7.436, 7.881, 11.637], [7.509, 10.073, 8.383], [11.237, 9.488, 10.9], [6.542, 7.338, 4.81], [4.802, 3.641, 7.514], [4.02, 10.97, 6.17], [8.686, 3.636, 1.6], [0.894, 3.72, 2.514], [10.652, 4.88, 10.729]], "O": [[6.722, 10.246, 1.923], [10.931, 5.414, 1.581], [5.045, 8.3, 2.589], [5.304, 1.38, 4.701], [0.737, 7.357, 0.688], [2.366, 8.315, 3.081], [0.449, 2.474, 10.283], [4.497, 6.451, 7.754], [10.605, 5.962, 5.004], [10.545, 7.791, 6.917], [10.478, 3.578, 3.746], [5.24, 4.915, 10.936], [3.162, 3.101, 10.519], [8.308, 5.075, 4.028], [0.567, 7.879, 4.944], [5.993, 4.845, 3.014], [9.287, 10.163, 2.65], [7.279, 2.762, 3.765], [4.275, 10.841, 2.649], [2.35, 0.702, 9.982], [8.055, 7.798, 2.591], [6.679, 5.848, 8.951], [9.261, 3.993, 6.128], [5.851, 9.87, 4.528], [9.624, 8.428, 4.672], [3.865, 3.675, 4.083], [3.127, 1.784, 5.878], [7.619, 0.258, 3.616], [3.678, 6.034, 2.888], [11.46, 7.283, 9.284], [3.656, 0.491, 0.536], [9.986, 7.342, 0.053], [4.016, 3.8, 1.483], [8.487, 0.443, 1.166], [11.549, 3.907, 7.34], [3.399, 7.597, 0.768], [10.604, 0.446, 11.246], [3.184, 1.394, 3.101], [1.184, 1.083, 0.573], [9.054, 8.169, 9.127], [6.634, 7.924, 7.163], [1.753, 10.348, 11.502], [2.35, 4.934, 6.695], [9.754, 5.632, 8.225], [1.81, 7.486, 7.653], [3.23, 7.512, 5.345], [7.456, 1.056, 8.204], [2.101, 7.445, 10.255], [7.928, 5.019, 11.204], [2.016, 2.831, 8.244], [10.781, 8.036, 2.462], [5.791, 8.278, 9.576], [8.404, 1.687, 10.655], [9.301, 3.11, 8.645], [6.775, 3.328, 9.438], [2.189, 9.981, 5.182], [2.298, 5.315, 0.084], [10.906, 2.788, 0.74], [6.218, 4.537, 5.657], [5.651, 1.297, 2.156], [1.223, 5.243, 9.029], [8.581, 10.632, 10.763]], "Si": [[10.07, 7.255, 8.353], [10.821, 7.538, 5.347], [1.264, 6.896, 9.002], [2.021, 2.282, 9.782], [8.047, 11.124, 2.316], [2.064, 8.487, 4.694], [6.683, 4.805, 10.207], [9.765, 4.614, 4.692], [3.773, 2.08, 4.487], [8.943, 0.306, 11.339], [9.358, 8.561, 3.053], [7.958, 2.213, 9.142], [1.336, 4.225, 7.73], [3.595, 7.588, 2.368], [10.987, 6.977, 1.257], [5.504, 9.834, 2.98], [6.899, 4.271, 4.278], [9.944, 4.14, 7.562], [4.391, 4.582, 2.816], [2.261, 0.063, 11.531], [6.47, 1.379, 3.574], [11.614, 1.68, 11.618], [5.86, 7.195, 8.387], [2.141, 6.915, 0.024], [4.156, 0.58, 2.05]]}}, "run_times": ["melt and quench on the learned potential PET-MAD-S 1.6 (with VASP's single points, to correct its pressure), 6 runs (98 atoms): 7,192 to 8,892 s each on 4 vCPUs (AMD EPYC).", "r²SCAN+rVV10 relaxation in VASP, 6 runs (98 atoms): 492 to 1,660 s each on 16 vCPUs (AMD EPYC, Intel Xeon).", "r²SCAN response to a field in VASP, 4 runs (98 atoms): 701 to 2,454 s each on 16 vCPUs (AMD EPYC, Intel Xeon).", "r²SCAN+rVV10 force constants in VASP, 4 runs (98 atoms): 549 to 1,303 s each on 16 vCPUs (AMD EPYC).", "r²SCAN+rVV10 elastic constants in VASP, 6 runs (98 atoms): 777 to 2,024 s each on 16 vCPUs (AMD EPYC, Intel Xeon).", "HSE06 levels in VASP, 4 runs (98 atoms): 221 to 315 s each on 16 vCPUs (AMD EPYC).", "r²SCAN optical spectrum in VASP, 4 runs (98 atoms): 522 to 924 s each on 16 vCPUs (AMD EPYC, Intel Xeon)."]}